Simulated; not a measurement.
{"formula": "BaCu8As4", "space_group": "I4/m", "property": "electron–phonon coupling and superconductivity", "method": {"name": "Harmonic phonons and their coupling to the electrons by linear response in PBEsol, without spin–orbit coupling, and then the isotropic Eliashberg equations, with an assumed μ* of 0.13, the conventional value (arXiv:cond-mat/9604124), which we take at the phonons' root mean square energy", "program": "dft", "known_error": "In our tests on 33 superconductors, which were without spin–orbit coupling, it missed the measured transition temperatures by a factor of about two on average, and 19 values of λ that are inferred from experiment by a factor of 1.4."}, "notes": ["The mesh of phonons stands for a supercell 12 Å wide. The electrons' smearing of 0.4 eV, with which the phonons were calculated, can hide a weak charge-density wave. For the sums over the Fermi surface, the phonons and their coupling were interpolated onto a much denser mesh.", "A transition temperature of zero means that none was found down to 0.1 K.", "It's in PBEsol since the DFT code's linear response in r²SCAN, as we've set it up, could have outlasted the time that we give a run."], "caution": "Some of these results are doubtful; see the notes after them.", "values": {"electron_phonon_coupling_lambda": 0.33, "lambda_by_the_element_that_moves": {"Ba": 0.04, "Cu": 0.2, "As": 0.09}, "three_lowest_branches_share_of_lambda_percent": 16, "most_strongly_coupled_share_of_the_zone_that_gives_half_of_lambda_percent": 35, "superconducting_temperature_K": 0.0, "superconducting_temperature_at_other_mu_star_K": {"0.10": 0.13, "0.16": 0}, "superconducting_temperature_anisotropic_K": 0.0, "sommerfeld_coefficient_with_phonon_enhancement_mJ_per_K2_per_mol_of_formula_units": 13, "states_of_both_spins_at_fermi_level_per_eV_per_atom": 0.33, "plasma_energy_eV": 3.4, "root_mean_square_fermi_speed_1e6_m_per_s": 0.46, "coupling_weighted_logarithmic_mean_phonon_energy_meV": 12, "coupling_weighted_root_mean_square_phonon_energy_meV": 15, "lambda_times_mean_square_phonon_energy_meV2": 74, "phonon_energy_below_which_half_of_lambda_lies_meV": 12, "highest_phonon_energy_meV": 32}, "structure": {"cell": {"a": 10.443, "c": 3.928}, "sites": [["Ba", "2a", 0, 0, 0], ["Cu", "8h", 0.0159, 0.3746, 0], ["Cu", "8h", 0.2156, 0.6693, 0], ["As", "8h", 0.241, 0.427, 0]], "relaxed_in": "r²SCAN", "starting_structure": "a measured one from the Crystallography Open Database"}, "ground_state": {"method": "r²SCAN", "program": "dft", "energy_above_hull_meV_per_atom": 0, "magnetic_order": "none"}, "notes_on_the_results": {"notes": ["The values aren't for the structure given, but for the one to which it relaxes again in PBEsol, where its volume is 3.0% smaller.", "With an eighth of the points on the mesh for the Fermi surface, λ comes out within 1%. The full mesh's density of states is within 3% of the converged one. The phonons' own mesh wasn't refined. The phonons were calculated directly at none of the wavevectors that would double the primitive cell, so an instability there could be missed."]}, "run_times": {"this_property": ["PBEsol single point, 2 runs (13 atoms): 7 s (48 k-points) and 28 s (648 k-points) on 4 vCPUs (AMD EPYC).", "PBEsol relaxation (13 atoms, 180 k-points, 6 steps): 12 s on 16 vCPUs (AMD EPYC).", "PBEsol DFPT electron–phonon coupling with its ground state, Boltzmann resistivity and Eliashberg equations (13 atoms, 9×9×9 k-mesh, 3×3×3 q-mesh, 22×22×22 fine k- and q-mesh): 3.5 h on 60 vCPUs (AMD EPYC).", "Together these used 209 vCPU-hours."]}}